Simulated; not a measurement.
{"formula": "ScMg4", "space_group": "R-3m", "property": "magnetic ground state among collinear orders", "method": {"name": "r²SCAN", "program": "dft", "known_error": "On metals with no moment on V to Ni or in an f shell in our tests, it told rightly whether a magnet has a net moment or is an antiferromagnet in 4 of 7, gave moments to 7 of 18 that have no magnetic order, and made weak magnets' moments several times too large. Its competing phases and elements may have used any of our builds. Put on one zero, their energies agreed within 0.13 meV per atom in nine of ten, but about one magnetic run in fifty ended in another state."}, "notes": ["The moments are spins alone, and a site's is that within a sphere whose radius is about 0.4 of its atom's shortest bond.", "r²SCAN can give a metal moments that are too large, or that the real one lacks, and can choose the wrong order."], "caution": "Some of these results are doubtful; see the notes after them.", "values": {"magnetic_order": "antiferromagnetic", "kind_of_order_is_decided_in_this_method": true, "net_moment_μB_per_formula_unit": 0.0, "site_moments_μB": {"Sc": [0.25, -0.25]}, "list_of_orders": [{"order": "the ground state's order (spins opposed in 1/3 of the Sc–Sc pairs at 3.20 Å)", "energy_meV_per_magnetic_atom": -3.6}, {"order": "parallel spins (0.6 μB on Sc)", "energy_meV_per_magnetic_atom": 0}, {"order": "spins opposed in 2/3 of the Sc–Sc pairs at 3.20 Å", "energy_meV_per_magnetic_atom": 9.9}, {"order": "no moments", "energy_meV_per_magnetic_atom": 21}]}, "structure": {"cell": {"a": 3.193, "c": 39.544}, "sites": [["Sc", "3a", 0, 0, 0], ["Mg", "6c", 0, 0, 0.1997], ["Mg", "6c", 0, 0, 0.4007]], "relaxed_in": "r²SCAN", "starting_structure": "a calculated one from the Alexandria database"}, "ground_state": {"method": "r²SCAN", "program": "dft", "energy_above_hull_meV_per_atom": 58}, "notes_on_the_results": {"notes": ["By their coarse meshes of k-points, the list's energies can be several meV off.", "In a separate calculation of its elastic constants at 0 K, a strain lowered the structure's energy, so it came out mechanically unstable. These values are for it undistorted.", "Another structure of this formula, one from Alexandria in space group I4/mmm, lies 52 meV per atom below the crystal.", "Spins are opposed in 1/3 of the Sc–Sc pairs at 3.19 Å. The spins form (101) layers 2.8 Å apart, two up and two down.", "This is the lowest state found from seven collinear starts. The list's distances and energies, per Sc, are from rougher runs with fewer k-points, on the structure relaxed from parallel spins. With the two compared states relaxed and with the full k-points, this state lies 4.6 meV per Sc below parallel spins.", "In its magnetic order, a distortion shifts atoms by up to 0.02 Å, which is averaged out in the structure that is given."]}}